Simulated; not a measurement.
{"step": "Ru(C6H6)(chd)* → Ru(chd)* + C6H6*", "covered_by": "NH*, 6 in the cell, or 3.8 a nm²", "abbreviations": {"chd": "1,3-cyclohexadiene, C6H8", "C6H6": "benzene, C6H6"}, "face": "Ru(0001)", "about": "Part of a network of reactions for the thermal atomic layer deposition of Ru on itself. The slab was cut from the crystal at rev-vdW-DF2's lattice (a = 2.711, c = 4.276 Å), and is 6.4 Å thick, with its lowest 50% of atoms held. In rev-vdW-DF2's tests of this slab with Cl, CO and an adatom, a finer k-mesh than the energies' moved an energy of adsorption by up to 0.01 eV (0.5%), a wider cell (where the site was the same) by 0.01 eV (0.6%), and more held layers by 0.07 eV (3.3%), where the percentages are of those energies' mean size.", "method": "Plane-wave PAW DFT in our DFT code. rev-vdW-DF2 made the structures and vibrations, from starts that learned potentials proposed, and r²SCAN+rVV10, optB88-vdW and RPBE are single points on those structures. optB88-vdW is close kin to rev-vdW-DF2, so their agreement shows little. RPBE has no dispersion, so it binds large fragments too weakly, to the slab and to each other. A star marks what is adsorbed. Energies are electronic, with no zero-point energy unless they say so. PET-MAD ran with D3 dispersion. The slab is Ru100, with its lowest 50 atoms held, in a cell of 1.59 nm² by 27.5 Å, with a dipole correction. Its k-mesh is 2×2 shifted for structures and 3×3 shifted for energies, which are extrapolated from a Gaussian smearing of 0.2 eV. Each energy had a search for lower electronic states. rev-vdW-DF2's also tested for a magnet, and the other methods have spin only where it found one. In a bond or a structure the slab's atoms are marked (s) and the layer's (l), and z is from the slab's highest atom under the layer alone. Atoms count as bonded within 1.22 times the sum of their covalent radii plus 0.1 Å, and hollows of different stacking aren't told apart. Wavenumbers are with the slab held still, so by the reduced mass the stretch of a bond to one of its atoms is too low, by up to about half where that atom is much the lighter. The layer is held still too, so the stretch of a heavy atom's bond to one of its light atoms can be several times too low. The layer's copies are spectators, and whatever the equation names is added to them. Every structure has that same count, which stay whole on the slab but are arranged anew, and its energy is taken against the layer alone, as its own search arranged it, which needn't be the lowest way. What is added can squeeze the spectators into the rest of a small cell, which can cost more than on a wide face at this coverage. Only a metal atom that is added, bare or in a complex, may bond to spectators, and not if one of its ligands is their like. Any other bond to one counts as another species, and so as another step. Whether such a layer would form, or last at a process's temperature, isn't tested here. Each reactant and product is at its lowest found, in a cell of its own with the whole layer. But Ru(C6H6)(chd)* was sought by landing the free molecule, so a lower form may lie behind a barrier. A path may pass through such a form, and the values still count from the given one.", "the_layer_alone_in_rev-vdW-DF2": {"copies_by_their_bonds": {"N to 3 Ru": 6}}, "search": "The learned potential PET-MAD began 64 scans, and refined the lowest. DFT tried 4 of its lowest paths, and a lower one may exist. Moves between sites, of the spectators too, are taken to be faster than the step.", "known_errors": ["Against 15 barriers of small molecules on Ru, Rh, Ir and NiAl, derived from measurements (three are those of functionals that match molecular beams, one of them RPBE), the mean absolute error was 0.41 eV (46% of the mean size) in rev-vdW-DF2, 0.50 (55%) in r²SCAN+rVV10, 0.35 (39%) in optB88-vdW and 0.16 (18%) in RPBE. On average rev-vdW-DF2 put the 7 from the gas 0.56 eV (77%) too low, the 5 splittings on the surface 0.29 eV (31%) too low and the 3 recombinations 0.28 eV (22%) too high. In rev-vdW-DF2, 29 differences between them of over 0.2 eV (0.87 on average) were 58% off, and 86% had the right sign. So rev-vdW-DF2 missed our pass mark (0.2 eV and 25%, with differences under 50% off and 85% right in sign). RPBE met it. Trends between faces are barely tested. No measured case had a halogen, a precursor or a large ligand, or was on Mo or a silicide.", "In all 26 whole reactions that were checked against tabulated enthalpies (of metal halides, carbonyls and RuO₄), all four methods put the way from the gaseous precursor to the film too far uphill, by a mean 1.6 to 1.9 eV a molecule (47% to 57% of the mean size). Their spread doesn't show this error, and how it's shared among the steps is unknown.", "That check is of clean faces. Among spectators only two values were checked, water's binding among O on Ru and CO's barrier to burning among O on Rh (with 0.44 of a layer, against the measured 0.5), and the mean absolute error was 0.18 eV (20% of the mean size) in rev-vdW-DF2, 0.33 (37%) in r²SCAN+rVV10, 0.18 (21%) in optB88-vdW and 0.27 (30%) in RPBE. These are too few for a pass.", "A lower arrangement may exist. A fragment that is no step's reactant has seldom had such a start.", "It found one for 1 of the 2 that had none.", "In 14 random cases with no spin in the narrower cells, VASP's r²SCAN+rVV10 gave the saddles' heights over their two ends within 0.008 eV of this program's on average (1.0% of their mean size), and 0.04 eV at worst."], "outcome": "On the lowest proposed path DFT couldn't converge this step's saddle, so the barrier is only an estimate, which may be too high or too low. The top is no stationary point: DFT relaxed it with its reacting coordinates held where PET-MAD's path was highest, and with springs on any other bond within the adsorbate that was about to part. ", "in_rev-vdW-DF2": {"apart": {"Ru(C6H6)(chd)*": "C to 1 Ru (×4)"}, "at_the_top": {"bonds_to_the_slab_Å": {"C16–Ru(s)": [2.16], "C18–Ru(s)": [2.45], "C20–Ru(s)": [2.17], "C22–Ru(s)": [2.5], "C24–Ru(s)": [2.18], "C26–Ru(s)": [2.48]}, "own_bonds_Å": {"Ru1–C2": 2.09, "Ru1–C4": 2.09, "C2–C4": 1.43, "Ru1–C6": 2.09, "C4–C6": 1.44, "C6–C8": 1.52, "C8–C11": 1.54, "Ru1–C14": 2.1, "C2–C14": 1.44, "C11–C14": 1.52, "C16–C18": 1.44, "Ru1–C20": 2.22, "C18–C20": 1.46, "Ru1–H21": 1.96, "C20–H21": 1.15, "C20–C22": 1.45, "C22–C24": 1.45, "C16–C26": 1.45, "C24–C26": 1.43}, "bader_charge_e": -0.41, "bader_charges_e": {"Ru1": 0.43, "C2": -0.12, "C4": -0.11, "C6": -0.07, "C8": 0.05, "C11": 0.06, "C14": -0.08, "C16": -0.1, "C18": -0.13, "C20": -0.27, "C22": -0.16, "C24": -0.1, "C26": -0.11}, "work_function_eV": {"the_layer_alone": 4.18, "with_it": 3.79}, "wavenumbers_cm-1": "20 31 36 55 65 72 78 118 131 178 241 260 270 287 420 433 444 464 476 496 540 550 569 596 605 733 738 760 769 791 801 805 832 837 843 855 864 889 898 908 936 977 984 988 999 1034 1043 1070 1078 1100 1105 1146 1207 1240 1243 1286 1302 1323 1336 1342 1365 1385 1395 1400 1402 1426 1439 2416 2892 2903 2924 2943 2954 2967 2989 3006 3015 3061 3075 3080 3082", "to_the_nearest_spectators_Å": ["H13–H(l) 1.86", "H7–H(l) 2.43", "H17–N(l) 2.68"]}}, "notes": ["The clean face's top is no saddle.", "In RPBE the reactant lies above the free molecule at this structure, so barriers and rates from that state mean little there."], "doubts": ["The barrier to getting through the layer from the gas has no estimate here, and may be what limits this step."], "run_times": ["a search for a fragment's layers with the learned potential PET-MAD (162 atoms): 2,599 s on 16 vCPUs (AMD EPYC).", "anneals by molecular dynamics, and relaxations with a learned potential, and not DFT (112 atoms): 93 s on one shared H100.", "relaxations with a learned potential, and not DFT (112 atoms): 1 s on one shared H100.", "rev-vdW-DF2 relaxation of a slab in our DFT code, 4 runs (112 atoms): 84 to 139 s each on 16 vCPUs (AMD EPYC).", "rev-vdW-DF2 single point on a slab in our DFT code, with a search for lower electronic states, 4 runs (112 to 139 atoms): 53 to 2,806 s each on 16 vCPUs (AMD EPYC, Intel Xeon).", "a search for a fragment's poses with the learned potential PET-MAD (127 atoms): 364 s on 16 vCPUs (AMD EPYC).", "a search for a step's saddles with the learned potential PET-MAD, 2 runs (127 to 139 atoms): 5,290 to 7,197 s each on 16 vCPUs (AMD EPYC).", "a search for a fragment's poses among spectators with the learned potential PET-MAD (139 atoms): 388 s on 16 vCPUs (Intel Xeon).", "rev-vdW-DF2 search for a saddle and its ends in our DFT code, with the learned potential PET-MAD choosing the steps (139 atoms): 11,150 s on 16 vCPUs (Intel Xeon).", "r²SCAN+rVV10 single point on a slab in our DFT code, with a search for lower electronic states, 2 runs (112 to 139 atoms): 317 to 1,061 s each on 16 vCPUs (AMD EPYC).", "optB88-vdW single point on a slab in our DFT code, with a search for lower electronic states, 2 runs (112 to 139 atoms): 142 to 290 s each on 16 vCPUs (AMD EPYC, Intel Xeon).", "RPBE single point on a slab in our DFT code, with a search for lower electronic states, 2 runs (112 to 139 atoms): 80 to 142 s each on 16 vCPUs (AMD EPYC).", "rev-vdW-DF2 force constants of an adsorbate by finite differences in our DFT code, 5 runs (139 atoms): 1,151 to 2,053 s each on 16 vCPUs (AMD EPYC)."]}